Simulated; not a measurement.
{"formula": "Nb12VSn3", "space_group": "Pmmm", "property": "Mössbauer parameters", "of": {"nucleus": "119Sn"}, "method": {"name": "r²SCAN", "program": "dft", "known_error": "In our tests its isomer shifts missed 27 measured ones by 0.12 mm/s on average, and its splittings were typically a quarter off, and too large for tin(II)."}, "notes": ["The parameters are for atoms at rest. Velocities are for the γ ray of 23.87 keV. The splitting has the sign of eQVzz, for the excited level's tabulated quadrupole moment Q of −132 mb (Stone, IAEA, INDC(NDS)-0833, 2021). A site's number counts its element's sites in the structure's order.", "The hyperfine field rests on the calculated magnetic order, leaves out its orbital and dipolar parts, and isn't given as a value. At Sb in Pd₂MnSb it was 15% too large (Phys. Rev. C 13, OSTI 7362589).", "The isomer shift is against CaSnO₃ or SnO₂, from the density at the nucleus by a straight line that is fitted to the measured shifts of 27 sites. How well it ranks similar crystals hasn't been tested.", "Spin–orbit coupling is left out, which can move the gradients at and beside Sn. In our tests it moved some heavy elements' by next to nothing, and Bi's in Bi₂Se₃ by over half.", "The gradients are those of the magnetic state, whose order, uneven filling of the orbitals or slight distortion can give a site a gradient or an asymmetry that the structure's symmetry forbids.", "Where the asymmetry is near 1, the signs and Vzz's axis say little.", "The remaining notes are on the crystal's structure and ground state.", "r²SCAN can give a metal moments that are too large, or that the real one lacks, and can choose the wrong order."], "values": {"sites": {"Sn1": {"isomer_shift_mm_per_s": 1.41, "quadrupole_splitting_mm_per_s": -0.22, "Vzz_1e21_V_per_m2": 2.38, "asymmetry": 0.82, "Vzz_axis": "along c", "contact_hyperfine_field_T": null}, "Sn2": {"isomer_shift_mm_per_s": 1.43, "quadrupole_splitting_mm_per_s": -0.03, "Vzz_1e21_V_per_m2": 0.31, "asymmetry": 0.78, "Vzz_axis": "along b", "contact_hyperfine_field_T": null}}, "mean_isomer_shift_mm_per_s": 1.42}, "structure": {"cell": {"a": 5.261, "b": 5.28, "c": 10.53}, "sites": [["Nb", "2i", 0.2605, 0, 0], ["Nb", "2j", 0.2486, 0, 0.5], ["Nb", "2r", 0, 0.5, 0.1178], ["Nb", "2r", 0, 0.5, 0.3717], ["Nb", "4v", 0.5, 0.258, 0.2421], ["V", "1f", 0.5, 0.5, 0], ["Sn", "1h", 0.5, 0.5, 0.5], ["Sn", "2q", 0, 0, 0.2495]], "relaxed_in": "r²SCAN", "starting_structure": "a calculated one from the Alexandria database"}, "ground_state": {"method": "r²SCAN", "program": "dft", "energy_above_hull_meV_per_atom": 0, "magnetic_order": "ferrimagnetic"}, "notes_on_the_results": {"notes": ["At Sn1 the calculation gives a contact hyperfine field of +2.1 T, counted as positive along the crystal's net spin moment.", "At Sn2 the calculation gives a contact hyperfine field of −0.5 T, counted as positive along the crystal's net spin moment.", "By Löwdin's projections, Sn1's valence shell holds 1.19 s and 3.00 p electrons, of which the p orbital along the axis of Vzz holds 0.99 electrons, and the two across it 1.01 each on average; Sn2's valence shell holds 1.19 s and 3.03 p electrons, of which the p orbital along the axis of Vzz holds 1.01 electrons, and the two across it 1.01 each on average. These counts move charge from anions to cations, so they compare only between sites with like neighbours, and to about 0.03 electron. In our tests an imbalance of under 0.2 electron followed the gradient poorly. In a few test crystals an s electron was worth about +3.6 mm/s of shift, and a p electron −0.4."]}, "run_times": {"this_property": ["r²SCAN single point with electric field gradients, 2 runs (16 atoms, spin-polarised): 92 s (294 k-points) and 2.8 min (648 k-points) on 16 vCPUs (AMD EPYC).", "r²SCAN single point (16 atoms, 320 k-points, spin-polarised): 2.0 min on 16 vCPUs (AMD EPYC).", "Together these used 1.7 vCPU-hours."]}}